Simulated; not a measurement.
{"material": "amorphous Ge₄₄Se₃₂Te₂₄", "family": "selector and phase-change alloys", "design": {"base": "Ge", "second": "Te", "second_percent": 24, "third": "Se", "third_percent": 32, "fourth": null, "fourth_percent": 0}, "nominal_atomic_percent": {"Ge": 44.0, "Se": 32.0, "Te": 24.0}, "method": "One cell of this glass, which learned potentials quenched from the melt and DFT then relaxed. One cell's values scatter about the glass's. The melts were cooled under a load, which was chosen to bring six trial glasses near their measured densities. So fast a quench leaves more disorder than a real glass has, and the composition may really crystallise or unmix. VASP then calculated the cells in r²SCAN+rVV10 at one k-point, without spin. A cell counts as relaxed if no force is over 0.15 eV/Å. A learned potential proposes how the ions follow a strain or a field, and directions in which it slides are pinned. That can leave one cell's modulus a fifth too high. The moduli are Voigt's averages, an upper bound. Neighbours are counted within 0.4 Å of the sum of their covalent radii but not across four-membered rings, and their means are over the atoms. The mean bond length averages each kind of bond's median. The formation energy is from the elements' crystals and molecules, whose runs had their own cutoff and k-meshes, with no correction. The electrons' responses are plain r²SCAN's. The spectrum is of independent electrons on a finer mesh, with the empty bands raised by HSE06's shift. Tauc's line is fitted where α is 100,000 to 400,000 per cm. The index is at 1550 nm, from that spectrum alone. The index leaves out the defects' absorption, below the Tauc gap or under 0.25 eV in r²SCAN. A nearly gapless cell's index can be a fifth from the others'.", "check_against_measurements": {"summary": "Against measurements on chalcogenide films and glasses, this method's mean error, and its root-mean-square error in a change, were: density 3% low and 4% (32 cases, and 1 with no value); Young's modulus 14% low and 20% (32 cases); index 7% high and 11% (18 cases); dielectric constant κ 4% high and 24% (8 cases, and 2 with no value); Tauc gap 22% low and 29% (27 cases). Over amorphous materials of all sorts, they were 1% high and 2% for 50 bond lengths, and 1% high and 13% for 53 coordination numbers. Between like materials the Tauc gap did no better than predicting no change. There were too few cases to judge dielectric constant κ. No formation energy or thermal conductivity was compared.", "properties": {"density": {"bar": "met", "least_change_taken_as_resolved": "10%"}, "Young's modulus": {"bar": "missed, with an error in a change of 20%, against a bar of 13% and 44% for predicting no change", "least_change_taken_as_resolved": "22%"}, "refractive index": {"bar": "missed, with an error in a change of 11%, against a bar of 3.5% and 22% for predicting no change", "least_change_taken_as_resolved": "13%"}, "mean bond length": {"bar": "missed, with an error in a change of 2.7% among films, against a bar of 2% and 22% for predicting no change", "least_change_taken_as_resolved": "4%"}, "mean coordination number": {"bar": "missed, with an error in a change of 13% (15% among films), against a bar of 10% and 69% for predicting no change", "least_change_taken_as_resolved": "17%"}}, "failed": {"Tauc gap, between like materials": "an error in a change of 29%, against a bar of 9% and 24% for predicting no change"}}, "atoms_in_the_cell": {"Ge": 44, "Se": 32, "Te": 24}, "density_g_per_cm3": 5.056, "youngs_modulus_gpa": 26.69, "mean_coordination": 2.86, "mean_bond_length_angstrom": 2.597, "formation_energy_ev_per_atom": -0.066, "static_dielectric_constant": 21.283, "refractive_index": 3.695, "tauc_gap_ev": 0.805, "bulk_modulus_gpa": 19.329, "shear_modulus_gpa": 10.509, "electronic_dielectric_constant": 11.638, "hse06_gap_between_levels_at_gamma_ev": 1.062, "failures": [], "structure_from_the_learned_potential": {"cubic_cell_side_angstrom": 14.179, "positions_angstrom": {"Ge": [[3.307, 1.58, 0.365], [9.493, 7.842, 6.567], [13.279, 8.819, 8.25], [1.295, 4.16, 12.373], [6.404, 4.058, 5.986], [7.717, 0.899, 7.12], [10.704, 0.666, 10.716], [4.272, 7.699, 3.276], [12.549, 9.032, 11.748], [4.092, 5.207, 0.474], [1.58, 2.757, 9.107], [4.09, 4.373, 2.792], [6.506, 9.427, 9.022], [7.543, 4.951, 12.776], [12.022, 14.03, 0.131], [0.231, 11.481, 10.536], [8.949, 1.9, 3.262], [4.833, 1.351, 8.705], [8.38, 12.408, 1.053], [4.706, 2.564, 11.198], [6.591, 13.595, 3.978], [10.283, 7.295, 13.605], [7.657, 2.496, 9.675], [11.335, 1.371, 6.986], [7.234, 9.029, 12.433], [1.514, 11.642, 0.374], [13.428, 2.813, 9.966], [8.572, 8.415, 2.213], [6.48, 10.224, 6.625], [12.115, 10.221, 1.376], [2.46, 8.964, 6.56], [13.728, 2.595, 2.01], [14.164, 12.351, 6.787], [11.464, 6.406, 3.039], [4.748, 12.058, 6.192], [10.478, 9.044, 10.041], [3.996, 10.525, 12.516], [5.018, 10.202, 1.686], [0.592, 1.516, 5.861], [4.653, 13.632, 13.912], [13.15, 4.863, 5.197], [5.739, 6.307, 6.91], [14.121, 12.834, 3.543], [8.464, 1.582, 13.277]], "Se": [[13.274, 4.568, 11.591], [1.721, 13.684, 5.055], [11.486, 7.267, 8.325], [3.093, 9.537, 4.356], [13.632, 0.497, 7.72], [0.196, 0.119, 1.7], [12.373, 12.574, 5.08], [4.974, 3.179, 13.777], [13.039, 0.725, 11.114], [6.067, 11.005, 13.683], [1.908, 5.854, 13.897], [2.554, 0.6, 9.124], [1.309, 1.948, 13.207], [8.842, 14.101, 4.991], [0.113, 8.582, 6.138], [0.235, 10.663, 2.552], [7.384, 0.509, 1.789], [12.631, 7.417, 13.552], [3.106, 12.677, 12.116], [13.163, 11.158, 12.682], [2.992, 5.787, 4.289], [11.889, 3.453, 8.295], [2.649, 4.481, 10.406], [9.367, 9.461, 14.178], [10.636, 5.122, 4.806], [2.97, 2.272, 2.69], [13.011, 2.333, 4.449], [9.166, 6.676, 11.619], [13.688, 5.801, 2.839], [6.29, 4.419, 10.584], [2.534, 9.383, 13.95], [10.047, 14.051, 8.592]], "Te": [[8.688, 3.773, 7.184], [6.526, 0.512, 11.69], [9.064, 10.563, 6.772], [9.765, 13.365, 12.634], [8.077, 10.84, 10.549], [5.15, 1.759, 5.985], [6.0, 6.827, 14.106], [10.862, 12.568, 2.119], [3.33, 6.793, 7.811], [5.988, 13.11, 8.405], [11.093, 2.177, 1.178], [3.648, 12.479, 2.082], [6.681, 4.385, 3.395], [1.875, 3.65, 6.681], [9.623, 5.673, 1.3], [6.526, 7.975, 5.057], [10.938, 8.919, 3.606], [9.832, 3.047, 11.252], [12.124, 11.105, 8.814], [3.001, 11.024, 8.004], [0.667, 8.597, 10.373], [4.611, 8.688, 10.764], [7.295, 10.961, 3.15], [7.646, 7.024, 8.665]]}}, "structure_relaxed_by_dft": {"cubic_cell_side_angstrom": 14.236, "positions_angstrom": {"Ge": [[3.303, 1.517, 0.448], [9.561, 7.567, 6.54], [13.203, 8.926, 8.284], [1.318, 4.151, 12.423], [6.436, 4.074, 5.87], [7.821, 1.021, 7.128], [10.755, 0.715, 10.781], [4.122, 7.752, 3.3], [12.319, 9.268, 11.758], [4.086, 5.193, 0.462], [1.648, 2.698, 9.218], [4.023, 4.451, 2.806], [6.296, 9.295, 9.126], [7.611, 4.969, 12.746], [12.103, 14.082, 0.081], [0.291, 11.572, 10.688], [9.071, 1.951, 3.41], [4.933, 1.334, 8.713], [8.392, 12.558, 1.115], [4.687, 2.488, 11.333], [6.667, 13.736, 4.049], [10.318, 7.316, 13.601], [7.672, 2.479, 9.768], [11.46, 1.427, 6.995], [7.286, 8.924, 12.562], [1.506, 11.642, 0.42], [13.532, 2.807, 10.023], [8.517, 8.476, 2.176], [6.396, 10.169, 6.728], [12.165, 10.297, 1.34], [2.457, 9.063, 6.668], [13.864, 2.607, 2.013], [14.212, 12.342, 6.813], [11.555, 6.422, 2.912], [4.741, 12.093, 6.162], [10.05, 9.558, 9.417], [4.02, 10.42, 12.677], [5.104, 10.219, 1.816], [0.658, 1.44, 5.901], [4.679, 13.601, 14.068], [13.492, 5.038, 5.04], [5.689, 6.287, 6.884], [14.228, 12.913, 3.571], [8.547, 1.625, 13.358]], "Se": [[13.355, 4.567, 11.644], [1.815, 13.691, 5.051], [11.487, 7.273, 8.248], [3.03, 9.634, 4.45], [13.731, 0.453, 7.768], [0.249, 0.112, 1.73], [12.453, 12.67, 5.074], [5.009, 3.122, 13.93], [13.104, 0.717, 11.151], [6.111, 10.926, 13.805], [1.924, 5.869, 13.923], [2.679, 0.548, 9.277], [1.36, 1.924, 13.234], [8.915, 14.137, 5.081], [0.109, 8.788, 6.217], [0.201, 10.717, 2.568], [7.458, 0.622, 1.891], [12.639, 7.541, 13.535], [3.197, 12.578, 12.172], [13.343, 11.269, 12.84], [2.951, 5.796, 4.405], [12.037, 3.48, 8.328], [2.659, 4.505, 10.47], [9.372, 9.488, 14.178], [10.952, 5.165, 4.793], [2.94, 2.329, 2.754], [13.217, 2.423, 4.49], [9.132, 6.746, 11.619], [13.809, 5.911, 2.621], [6.244, 4.406, 10.642], [2.535, 9.365, 14.182], [10.068, 0.002, 8.632]], "Te": [[8.713, 3.885, 7.052], [6.634, 0.567, 11.673], [9.078, 10.362, 6.829], [9.82, 13.426, 12.668], [7.814, 10.862, 10.613], [5.25, 1.707, 5.918], [6.075, 6.781, 14.229], [10.928, 12.638, 2.097], [3.313, 6.838, 7.841], [6.09, 13.167, 8.318], [11.148, 2.129, 1.344], [3.69, 12.505, 2.139], [6.638, 4.551, 3.291], [1.948, 3.533, 6.78], [9.665, 5.662, 1.228], [6.408, 7.995, 5.035], [10.932, 8.923, 3.512], [9.878, 3.096, 11.364], [12.218, 11.335, 8.803], [3.124, 11.109, 8.097], [0.461, 8.678, 10.432], [4.497, 8.515, 10.92], [7.435, 11.002, 3.193], [7.588, 6.973, 8.675]]}}, "run_times": ["melt and quench on a learned NEP in LAMMPS, and an anneal on PET-MAD-S 1.6, 6 runs (100 atoms): 1,082 to 1,120 s each on 4 vCPUs (AMD EPYC).", "r²SCAN+rVV10 relaxation in VASP, 6 runs (100 atoms): 569 to 3,362 s each on 16 vCPUs (AMD EPYC, Intel Xeon).", "r²SCAN response to a field in VASP, 3 runs (100 atoms): 2,907 to 3,336 s each on 16 vCPUs (AMD EPYC).", "r²SCAN+rVV10 force constants in VASP, 3 runs (100 atoms): 635 to 960 s each on 16 vCPUs (AMD EPYC).", "r²SCAN+rVV10 elastic constants in VASP, 6 runs (100 atoms): 780 to 1,973 s each on 16 vCPUs (AMD EPYC, Intel Xeon).", "HSE06 levels in VASP, 4 runs (100 atoms): 183 to 354 s each on 16 vCPUs (AMD EPYC, Intel Xeon).", "r²SCAN optical spectrum in VASP, 4 runs (100 atoms): 485 to 912 s each on 16 vCPUs (AMD EPYC).", "r²SCAN response to a field in VASP, with no result: 156 s on 16 vCPUs (AMD EPYC)."]}